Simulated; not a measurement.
{"formula": "TiMn3", "space_group": "C2/m", "property": "relaxed structure and formation energy", "method": {"name": "r²SCAN", "program": "dft", "known_error": "On magnetic metals in our tests, it missed measured formation enthalpies by 0.08 eV per atom and volumes by 2% on average. Its competing phases and elements may have used any of our builds. Put on one zero, their energies agreed within 0.13 meV per atom in nine of ten, but about one magnetic run in fifty ended in another state."}, "notes": ["A learned potential took the relaxation's first steps, and DFT finished it. No distortion of lower symmetry was looked for, except any that an order of spins or orbitals brings, so the crystal may be unstable against one.", "In our tests the cohesive energies of 22 transition metals missed by 0.4 eV per atom on average, and a compound carries its elements' errors in proportion.", "The states at the Fermi level are averaged over about 0.1 eV.", "A label such as Ti1 counts that element's sites, in the structure's order.", "The formation energy is relative to ω-Ti (lower in r²SCAN than its usual form) and antiferromagnetic δ-Mn (lower in r²SCAN than its usual form).", "r²SCAN can give a metal moments that are too large, or that the real one lacks, and can choose the wrong order.", "r²SCAN's large moments on Mn made several metals' volumes over 5% too large in our tests."], "values": {"formation_energy_eV_per_atom": 0.03, "energy_above_hull_meV_per_atom": 131, "cohesive_energy_eV_per_atom": 3.56, "band_gap_eV": 0.0, "states_at_fermi_level_per_eV_per_atom": 0.6, "unenhanced_sommerfeld_coefficient_mJ_per_K2_per_mol_of_atoms": 1.42, "density_g_per_cm3": 6.19, "volume_Å3_per_atom": 14.27, "magnetic_order": "antiferromagnetic", "kind_of_order_is_decided_in_this_method": true, "net_moment_μB_per_formula_unit": 0.0, "dimensions_of_bonding": 3, "is_polar": false, "nearest_neighbours_Å": {"Mn–Mn": 2.38, "Ti–Mn": 2.76}, "neighbours": {"Ti1": "18 Mn at 2.82 to 3.30 Å and 2 Ti at 3.37 Å", "Ti2": "12 Mn at 2.76 to 3.02 Å and 4 Ti (1 at 2.94, 2 at 3.24 and 1 at 3.37 Å)", "Mn1": "6 Mn (2 at 2.40 and 4 at 2.44 Å) and 6 Ti (4 at 2.91 and 2 at 3.02 Å) [icosahedron]", "Mn2": "9 Mn at 2.48 to 2.92 Å and 3 Ti (1 at 2.82 and 2 at 2.90 Å)", "Mn3": "7 Mn at 2.38 to 2.64 Å and 5 Ti (2 at 2.81, 1 at 2.89 and 2 at 3.28 Å) [distorted icosahedron]", "Mn4": "7 Mn at 2.38 to 2.59 Å and 5 Ti at 2.76 to 3.30 Å [distorted icosahedron]"}, "lowest_mixture_of_other_formulas": [{"formula": "TiMn2", "space_group": "P6_3/mmc", "share_of_atoms": 0.75, "formation_energy_eV_per_atom": -0.134, "structure_is_from": "the Materials Project"}, {"formula": "Mn", "share_of_atoms": 0.25}], "energy_above_that_mixture_meV_per_atom": 131}, "structure": {"cell": {"a": 8.558, "b": 5.022, "c": 8.53, "beta": 110.91}, "sites": [["Ti", "2a", 0, 0, 0], ["Ti", "4i", 0.1275, 0, 0.4218], ["Mn", "2d", 0, 0.5, 0.5], ["Mn", "4i", 0.3333, 0, 0.0101], ["Mn", "4i", 0.409, 0, 0.7355], ["Mn", "8j", 0.1752, 0.2472, 0.7434]], "relaxed_in": "r²SCAN", "before_relaxation": {"source": "a calculated one from the Alexandria database", "space_group": "R-3m", "cell": {"a": 4.696, "c": 23.487}, "sites": [["Ti", "3a", 0, 0, 0], ["Ti", "6c", 0, 0, 0.1427], ["Mn", "3b", 0, 0, 0.5], ["Mn", "6c", 0, 0, 0.3371], ["Mn", "18h", 0.1613, 0.8387, 0.2487]]}}, "notes_on_the_results": {"notes": ["The hull is built from a list of measured and predicted phases of these elements, in the same method. Most of those were relaxed by a learned potential and then loosely by DFT, which in a few left the potential's cell as it was. Where a further search of such a phase's structure and magnetic order ended lower and lowers the hull, that result counts.", "The crystal's relaxation began in space group R-3m with 12 atoms in the primitive cell, and didn't keep that symmetry.", "Another structure of this formula, one built by analogy in space group P6_3/mmc, lies 100 meV per atom below the crystal. That structure has a formation energy of −0.070 eV per atom and 15.0 Å³ per atom, and is listed with 8 atoms in its primitive cell. On its own mesh of k-points, that structure's gap is zero in r²SCAN."]}, "run_times": {"relaxation_and_ground_state": ["The learned potential PET-OMat, first guess at the structure, which DFT may not use (12 atoms): 7 s on 4 vCPUs (Intel Xeon).", "r²SCAN single point, 3 runs (12 atoms, spin-polarised): from 35 s (64 k-points) to 95 s (256 k-points, light settings) on 4 vCPUs, summing to 3.0 min.", "r²SCAN relaxation, with its SCF unconverged (12 atoms, 256 k-points, spin-polarised): 2.0 min on 16 vCPUs (Intel Xeon).", "r²SCAN relaxation (12 atoms, 256 k-points, spin-polarised, 10 steps): 15 min on 16 vCPUs (Intel Xeon).", "r²SCAN single point, 21 runs (12 atoms, 256 k-points, light settings): from 15 s to 72 s (spin-polarised) on 4 vCPUs (Intel Xeon), summing to 16 min.", "r²SCAN single point, 49 runs (spin-polarised): from 10 s to 95 s (both of those: 12 atoms, 256 k-points, light settings) on 16 vCPUs, summing to 30 min.", "r²SCAN relaxation, 6 runs (spin-polarised): from 32 s (12 atoms, 256 k-points, 2 steps) to 19 min (12 atoms, 256 k-points, 9 steps) on 16 vCPUs (Intel Xeon), summing to 26 min.", "r²SCAN single point with band energies (24 atoms, 270 k-points, bands at 180 k-points, spin-polarised): 3.5 min on 16 vCPUs (Intel Xeon).", "Together these used 22 vCPU-hours."]}}